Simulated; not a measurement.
{"series": "Rh adatoms on metals' bcc (100) faces", "what_changes": "the substrate's metal", "about": "These values are gathered from the members' own records, and the series may have further members that aren't given here. A pair of members is compared in the methods that have both. The methods disagree on it if two put it in opposite orders, each by more than any stated margin, and it's otherwise too close to tell if one is within that margin. Signs are counted likewise. A percentage is null where the mean size is within the margin. Agreement between methods doesn't show that they're right.", "quantities": [{"quantity": "barrier for hopping, in the easiest direction, in eV", "methods_and_checks": ["Plane-wave PAW in the DFT code. Sites and paths were searched on a learned potential that was corrected to each member's first method, and were converged in every semilocal one, while any hybrid's values are single points. A barrier for hopping is the highest saddle on the lowest route that was found from the adatom's lowest site to a copy of it, less that site's energy. On flat faces, mostly of metals, r²SCAN+rVV10's barriers have a median error of 26% against 87 measurements, which misses our mark of 20%."], "members": [{"member": "Fe(100)", "RPBE": 1.202, "r²SCAN+rVV10": 1.454}, {"member": "Nb(100)", "note": "Its own record lists a doubt.", "r²SCAN+rVV10": 1.367, "PBEsol": 1.362, "RPBE": 1.418}, {"member": "Mo(100)", "note": "Its own record lists a doubt.", "PBEsol": 1.006, "r²SCAN+rVV10": 0.959, "RPBE": 0.758}, {"member": "Ta(100)", "r²SCAN+rVV10": 1.921, "PBEsol": 1.861, "RPBE": 1.85}, {"member": "W(100)", "note": "Its own record lists a doubt.", "r²SCAN+rVV10": 1.007, "PBEsol": 1.15, "RPBE": 0.842}], "agreement": {"margin": 0.02, "r²SCAN+rVV10 against RPBE": {"on_each_member's_sign": {"agree": 5, "disagree": 0}, "on_each_pair's_order": {"agree": 9, "disagree": 1}, "mean_difference": 0.128, "mean_absolute_difference_as_percent_of_the_mean_size": 12.2, "mean_absolute_difference_in_changes_between_members_as_percent_of_their_mean_size": 26.7}, "PBEsol against RPBE": {"on_each_member's_sign": {"agree": 4, "disagree": 0}, "on_each_pair's_order": {"agree": 6, "disagree": 0}, "mean_difference": 0.128, "mean_absolute_difference_as_percent_of_the_mean_size": 12.8, "mean_absolute_difference_in_changes_between_members_as_percent_of_their_mean_size": 34.5}}}, {"quantity": "barrier for exchange with a surface atom, in eV", "methods_and_checks": ["Plane-wave PAW in the DFT code. Sites and paths were searched on a learned potential that was corrected to each member's first method, and were converged in every semilocal one, while any hybrid's values are single points. In an exchange the adatom takes a surface atom's place, and that atom becomes the adatom. On flat faces, mostly of metals, r²SCAN+rVV10's barriers have a median error of 26% against 87 measurements, which misses our mark of 20%."], "members": [{"member": "Fe(100)", "RPBE": 1.074, "r²SCAN+rVV10": 1.307}, {"member": "Nb(100)", "note": "Its own record lists a doubt.", "r²SCAN+rVV10": 1.527, "PBEsol": 1.451, "RPBE": 1.565}, {"member": "Mo(100)", "note": "Its own record lists a doubt.", "PBEsol": 0.963, "r²SCAN+rVV10": 1.117, "RPBE": 0.973}, {"member": "Ta(100)", "r²SCAN+rVV10": 2.21, "PBEsol": 2.109, "RPBE": 2.151}, {"member": "W(100)", "note": "Its own record lists a doubt.", "r²SCAN+rVV10": 1.519, "PBEsol": 1.42, "RPBE": 1.425}], "agreement": {"margin": 0.02, "r²SCAN+rVV10 against RPBE": {"on_each_member's_sign": {"agree": 5, "disagree": 0}, "on_each_pair's_order": {"agree": 9, "disagree": 0, "too_close_to_tell": 1}, "mean_difference": 0.0984, "mean_absolute_difference_as_percent_of_the_mean_size": 7.9, "mean_absolute_difference_in_changes_between_members_as_percent_of_their_mean_size": 22.0}, "PBEsol against RPBE": {"on_each_member's_sign": {"agree": 4, "disagree": 0}, "on_each_pair's_order": {"agree": 6, "disagree": 0}, "mean_difference": -0.0427, "mean_absolute_difference_as_percent_of_the_mean_size": 2.8, "mean_absolute_difference_in_changes_between_members_as_percent_of_their_mean_size": 9.8}}}, {"quantity": "adsorption energy, in eV", "methods_and_checks": ["Plane-wave PAW in the DFT code. Sites and paths were searched on a learned potential that was corrected to each member's first method, and were converged in every semilocal one, while any hybrid's values are single points. An adsorption energy is from the clean slab and the free atom, and is negative where the atom binds. Against 26 measured adsorption energies of metal atoms, nearly all on metals, r²SCAN+rVV10's median error is 26% (0.53 eV; always guessing the measured median gives 15%), and it binds too strongly in 21. That misses our mark of 10%."], "members": [{"member": "Fe(100)", "RPBE": -5.255, "r²SCAN+rVV10": -5.931}, {"member": "Nb(100)", "note": "Its own record lists a doubt.", "r²SCAN+rVV10": -6.978, "PBEsol": -7.799, "RPBE": -6.352}, {"member": "Mo(100)", "note": "Its own record lists a doubt.", "PBEsol": -7.057, "r²SCAN+rVV10": -6.125, "RPBE": -5.511}, {"member": "Ta(100)", "r²SCAN+rVV10": -7.33, "PBEsol": -8.11, "RPBE": -6.658}, {"member": "W(100)", "note": "Its own record lists a doubt.", "r²SCAN+rVV10": -6.53, "PBEsol": -7.419, "RPBE": -5.879}], "agreement": {"margin": 0.02, "all methods": {"on_each_member's_sign": {"agree": 5, "disagree": 0}, "on_each_pair's_order": {"agree": 10, "disagree": 0}}, "r²SCAN+rVV10 against RPBE": {"on_each_member's_sign": {"agree": 5, "disagree": 0}, "on_each_pair's_order": {"agree": 10, "disagree": 0}, "mean_difference": -0.648, "mean_absolute_difference_as_percent_of_the_mean_size": 10.9, "mean_absolute_difference_in_changes_between_members_as_percent_of_their_mean_size": 4.7}, "PBEsol against RPBE": {"on_each_member's_sign": {"agree": 4, "disagree": 0}, "on_each_pair's_order": {"agree": 6, "disagree": 0}, "mean_difference": -1.5, "mean_absolute_difference_as_percent_of_the_mean_size": 24.5, "mean_absolute_difference_in_changes_between_members_as_percent_of_their_mean_size": 9.8}}}]}